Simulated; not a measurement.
{"film": "amorphous In–Ga–Zn oxide (In:Ga:Zn = 5:1:6)", "defect": "one H in an oxygen vacancy", "method": "Plane-wave PAW DFT in VASP 6.6.1, with the potentials In_d, Ga_d_GW, Zn, O and H, at 450 eV, in a periodic amorphous cell of about 72 metal atoms, made self-consistent at the one k-point (¼, ¼, ¼). Each run begins with a rough one in PBEsol, which in a charged cell gives a BRMIX warning, as it starts from neutral atoms. Every run is a single point at a structure that r²SCAN relaxed in our DFT code, in a cell that a learned potential had quenched. A defect's structure is a minimum from a search about one site. It needn't be the lowest there, nor its charge the stable one. The cell has one defect for about 100 O, and a uniform background cancels any charge. Its O are matched to the perfect film's by the least movement, which also names any vacant site, and a distance from the defect is from the nearest of that site and its H. r²SCAN and LAK are meta-GGAs, and HSE06 is a screened hybrid. A quadrupole coupling, as NMR sees it, is C_Q = eQV_zz/h, where V_zz is the largest principal value in size of the electric field gradient at the nucleus, with the atoms at rest and no spin. η is that tensor's asymmetry, from 0 to 1, and near 1 the sign of C_Q means little. Q is 2.85783 for ²H, −25.58 for ¹⁷O, 772 for ¹¹⁵In, 107 for ⁷¹Ga and 122 for ⁶⁷Zn, in mb (Pyykkö, Mol. Phys. 116, 1328, 2018), the last good to 8%. The cores are frozen, so their polarisation is left out. The atoms described are any H, any hydroxyl's O, the nearest metal to any H on metal and, where electrons are trapped, the nearby metal or pair of metals whose spheres gain most s electrons in r²SCAN. Beside an H, those must also match the metals that hold the electrons in our DFT code. If that leaves no O or no metal, the most changed one is added, which is that within 4 Å whose 1s level the defect moves most, up or down. In, Ga and Zn count as bonded to O within 2.65, 2.35 and 2.5 Å, and to H within 2.45, 2.2 and 2.25, and H to O within 1.3.", "film's_making": "The film is modelled by 7 cubic, periodic and stoichiometric cells of 162 atoms, with no surface and no hydrogen of their own. A learned potential cooled each from a melt, at 10 K/ps from 1,900 to 700 K, at no pressure. 1 more of this film's cells was dropped for beginning to crystallise. r²SCAN relaxed the cells to zero pressure, though a cube keeps a shear stress of about 1 GPa, and aged them: it put a vacancy (neutral, and +2) or a proton at each O, or a hydride beside each metal atom, relaxed, undid that and relaxed again, and kept any form that was over 0.04 eV lower with no O–O or metal–metal bond. A wider search can still find lower ones. A sputtered or ALD film isn't made so, and its structure may differ.", "known_errors": "Against PySCF's r²SCAN with all electrons in 11 small molecules, the gradients at In, Ga and Zn were on average 10 to 12% too small with the usual potentials, and 2 to 4% with semicore ones, which free the next s and p shells. With either they were about 4% too small at O, and 3% too large at H. In four cells of amorphous InGaZnO₄, semicore potentials raised In's by 10%, Ga's by 9% and Zn's by 4%. No value here is corrected for that. In five defects' cells with the usual potentials, a cutoff of 600 eV or four k-points moved an element's in r²SCAN by under 1% on average. No larger cell was tried, and no second code has repeated a film.", "lab_check": "Against seven measured couplings of Zn, Ga and O in crystalline oxides and hydroxides, r²SCAN's median miss was 20%, which misses our bar of 15%, LAK's 20% and HSE06's 18%. r²SCAN's were 20 to 26% too small at three Ga, 43% at the one Zn, and up to 17% too large at three O. With semicore potentials, which we tried afterwards, its median miss was 18%. We found none at In or H, or in a film.", "series": "Quadrupole couplings: single H atoms in oxygen vacancies in amorphous In–Ga–Zn oxide (In:Ga:Zn = 5:1:6)", "cell": {"name": "cell 5, site 76", "atoms_with_no_defect": "In30 Ga6 Zn36 O90", "side_Å": 12.78, "film's_density_g/cm³": 6.14}, "charge": "−1", "hydrogen_is": "H on metal", "metals_about_the_vacant_site_in_the_perfect_film": "Zn4", "atoms_within_4_Å_of_the_defect_or_described_below,_by_their_numbers_in_this_cell,_xyz_in_Å": "the vacant site: 0.15 -0.32 -0.28; H 161: 0.00 0.00 0.00; Zn 65: -0.37 1.38 -0.95; Zn 54: -1.33 -0.89 0.63; Zn 51: 1.84 -0.34 0.91; Zn 37: 0.65 -1.55 -1.97; O 79: 1.78 -2.01 -0.42; O 152: -0.73 -0.45 -2.87; O 95: 1.44 1.40 2.06; O 115: -0.58 -2.14 1.87; O 74: -0.74 2.85 0.40; O 81: -2.55 -1.54 -0.78; O 145: -2.84 0.28 1.02; O 114: 1.02 2.04 -2.12; O 98: 3.27 0.28 -0.37; O 124: -2.18 1.73 -1.64; Zn 50: -2.08 1.98 1.59; O 143: 2.08 -0.63 -3.03; O 137: -0.55 -3.09 -2.23; Ga 35: -2.05 -1.76 -2.54; O 94: 2.03 -1.16 2.74; Zn 66: 1.38 -3.86 0.00; In 9: 1.24 3.34 1.25; Ga 30: 0.43 -1.78 3.37; In 7: 3.55 -1.45 -1.72; Zn 67: 0.44 1.06 3.73; In 18: -3.77 0.40 -1.06; In 20: 2.87 2.53 -1.09; O 156: -1.44 1.57 3.36; Zn 58: 1.14 1.06 -3.88", "about_this_form": ["In r²SCAN this form's highest filled level lies over the conduction edge or within 0.3 eV of it, so in a larger cell the band may take its electrons.", "Its H is bonded as at charge +1, and metals nearby trap the two further electrons. Except in Ga-rich films with no In, such forms nearly always lie over their site's form at +1 in HSE06, even with the Fermi level at the conduction edge."], "nuclei": [{"nucleus": "²H of atom 161", "is": "an H on metal", "neighbours_(and_how_many_O_each_metal_has)": "Zn at 1.71 Å (3 O), Zn at 1.73 Å (3 O), Zn at 2.08 Å (4 O); nearest O at 2.72 and 2.88 Å", "C_Q_MHz": {"r²SCAN": -0.041, "LAK": -0.041, "HSE06": -0.043}, "η": {"r²SCAN": 0.96, "LAK": 0.95, "HSE06": 0.94}}, {"nucleus": "¹⁷O of atom 94", "is": "the most changed O within 4 Å", "neighbours_(and_how_many_O_each_metal_has)": "Ga at 1.84 Å (4 O), Zn at 2.01 Å (4 O), In at 2.11 Å (5 O)", "from_the_defect_Å": 3.6, "in_the_perfect_film": "Ga at 1.90 Å (4 O), Zn at 2.07 Å (4 O), Zn at 2.19 Å (4 O), In at 2.28 Å (5 O)", "moved_from_there_Å": 0.64, "in_the_perfect_film_in_r²SCAN": {"C_Q_MHz": 1.88, "η": 0.93}, "C_Q_MHz": {"r²SCAN": 5.49, "LAK": 5.25, "HSE06": 5.69}, "η": {"r²SCAN": 0.42, "LAK": 0.39, "HSE06": 0.45}}, {"nucleus": "⁶⁷Zn of atom 65", "is": "the nearest metal to an H on metal", "neighbours": "O at 1.93, 1.97 and 2.04 Å; H at 1.71 Å; nearest metal Zn at 2.93 Å", "from_the_defect_Å": 1.71, "in_the_perfect_film": "O at 1.91, 1.95, 1.99 and 2.04 Å; nearest metal In at 3.04 Å", "moved_from_there_Å": 0.18, "in_the_perfect_film_in_r²SCAN": {"C_Q_MHz": 16.7, "η": 0.39}, "C_Q_MHz": {"r²SCAN": -11.3, "LAK": -11.4, "HSE06": -11.7}, "η": {"r²SCAN": 0.72, "LAK": 0.79, "HSE06": 0.76}}, {"nucleus": "¹¹⁵In of atom 20", "is": "a metal with a share of the trapped electrons", "neighbours": "O at 2.08, 2.17, 2.23 and 2.39 Å; nearest metal In at 2.96 Å", "from_the_defect_Å": 3.98, "in_the_perfect_film": "O at 2.07, 2.16, 2.16, 2.26, 2.28 and 2.32 Å; nearest metal Zn at 2.90 Å", "moved_from_there_Å": 0.4, "s_electrons_gained_in_r²SCAN": 0.17, "in_the_perfect_film_in_r²SCAN": {"C_Q_MHz": 187, "η": 0.41}, "C_Q_MHz": {"r²SCAN": -268, "LAK": -289, "HSE06": -297}, "η": {"r²SCAN": 0.32, "LAK": 0.29, "HSE06": 0.31}}], "other_atoms_within_4_Å": {"columns": "the atom (and its neighbours), its distance from the defect in Å, C_Q in MHz in the perfect film in r²SCAN, the same here in r²SCAN, LAK and HSE06, and η here in r²SCAN", "rows": ["Zn 54 (3 O and 1 H, was 4 O) 1.73 20.5 -18.2 -18.3 -18.9 0.16", "Zn 51 (4 O and 1 H, was 4 O) 2.07 21.6 22.0 22.5 22.3 0.57", "Zn 37 (4 O) 2.15 11.2 35.7 36.5 36.0 0.15", "O 79 (InZn3, was In2Zn2) 2.36 1.78 1.05 0.98 1.00 0.62", "O 152 (InGaZn) 2.74 3.37 4.05 3.83 4.22 0.44", "O 95 (InZn3, was In2Zn2) 2.88 4.57 3.32 3.12 3.33 0.25", "O 115 (InGaZn) 2.91 4.71 5.54 5.16 5.78 0.18", "O 74 (In2Zn2) 2.97 -1.82 -1.61 -1.45 -1.71 0.64", "O 81 (InGaZn2) 3.01 -2.91 1.87 1.74 1.89 0.82", "O 145 (InZn3) 3.03 1.32 1.90 1.91 1.93 0.39", "O 114 (In2Zn2) 3.12 0.76 -1.71 -1.64 -1.81 0.33", "O 98 (In2Zn2, was In3Zn) 3.18 1.77 -2.54 -2.47 -2.73 0.12", "O 124 (In3Zn) 3.23 2.42 1.51 1.43 1.60 0.91", "Zn 50 (4 O) 3.28 22.4 20.9 21.4 21.3 0.17", "O 143 (InGaZn2) 3.38 -1.73 -1.44 -1.38 -1.49 0.71", "O 137 (InGaZn2, was InZn3) 3.46 3.82 2.29 2.13 2.40 0.90", "Ga 35 (5 O, was 4 O) 3.46 13.7 -11.5 -11.6 -11.8 0.56", "Zn 66 (4 O, was 5 O) 3.76 -18.2 -18.1 -18.5 -18.9 0.57", "In 9 (5 O) 3.78 -243 -239 -230 -249 0.56", "Ga 30 (4 O) 3.84 -10.3 7.5 7.6 7.8 0.54", "In 7 (6 O) 3.86 188 162 161 172 0.69", "Zn 67 (4 O) 3.90 26.0 26.3 26.8 26.6 0.32", "In 18 (6 O) 3.94 227 145 144 153 0.54", "O 156 (InZn3) 3.98 -2.81 2.45 2.35 2.52 0.92", "Zn 58 (5 O) 3.99 21.0 20.1 20.6 20.4 0.67"]}, "run_times": ["r²SCAN ground state, with core levels and field gradients, in VASP, 2 runs (162 atoms): 504 to 647 s each on 16 vCPUs (Intel Xeon).", "LAK ground state, with core levels and field gradients, in VASP (162 atoms): 673 s on 16 vCPUs (Intel Xeon).", "HSE06 ground state, with core levels and field gradients, in VASP (162 atoms): 2,955 s on 16 vCPUs (Intel Xeon)."]}